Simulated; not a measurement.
{"formula": "KHg2RuBr8", "space_group": "P-1", "property": "band gap", "method": {"name": "HSE06, without phonons or spin–orbit coupling", "program": "dft", "known_error": "In our one test on a magnet of a 4d or 5d metal HSE06's gap was about 2 eV wider than the measured one, and in 44 magnetic insulators of 3d metals it missed by 0.7 eV on average."}, "notes": ["The least direct gap is taken within one spin.", "Spin–orbit coupling, which is left out, may change this gap.", "An atomic sphere holds only a third to three quarters of a 4d or 5d ion's spin.", "Coordinates of k are in the reciprocal axes of the conventional cell.", "The remaining notes are on the crystal's structure and ground state.", "The magnetic orders were compared without spin–orbit coupling, which is strong on Ru, and can change which is lowest.", "r²SCAN+rVV10 can choose the wrong magnetic order, or give one to a crystal that really has none."], "caution": "The crystal's structure or ground state is in some doubt; see the notes after the results.", "structure": {"cell": {"a": 6.739, "b": 6.659, "c": 8.546, "alpha": 70.07, "beta": 82.57, "gamma": 80.19}, "sites": [["K", "1a", 0, 0, 0], ["Hg", "2i", 0.5041, 0.5753, 0.2265], ["Ru", "1g", 0, 0.5, 0.5], ["Br", "2i", 0.0709, 0.5151, 0.7766], ["Br", "2i", 0.1607, 0.8325, 0.3604], ["Br", "2i", 0.3389, 0.2811, 0.4878], ["Br", "2i", 0.462, 0.8016, 0.9143]], "relaxed_in": "r²SCAN+rVV10", "starting_structure": "a calculated one from the Alexandria database"}, "values": {"band_gap_eV": 1.78, "gap_type": "indirect", "valence_top_at": "zone-boundary point k = (0.5, 0.5, 0.5)", "conduction_bottom_at": "zone-boundary point k = (0, 0.5, 0.5)", "least_direct_gap_eV": 1.86, "least_direct_gap_at": "zone-boundary point k = (0.5, 0.5, 0.5)", "band_gap_with_spin_orbit_eV": null, "sizes_of_the_largest_moments_within_atomic_spheres_μB": {"Ru": 0.8}}, "ground_state": {"method": "r²SCAN+rVV10", "program": "dft", "energy_above_hull_meV_per_atom": 26, "band_gap_eV": 0.48, "band_gap_with_spin_orbit_eV": 0.47, "magnetic_order": "ferromagnetic", "kind_of_order_is_decided_in_this_method": false}, "notes_on_the_results": {"notes": ["Both edges belong to the minority spin.", "HSE06 with spin–orbit coupling isn't set up here for magnets. The change that the coupling makes in r²SCAN+rVV10 would leave a gap of 1.77 eV, but what it does to this partly filled shell there needn't hold in HSE06.", "The remaining notes are on the crystal's structure and ground state.", "The crystal's relaxation moved far from the starting structure.", "The magnetic order is undecided, since the lowest states are too close to rank with confidence.", "The gap depends on the order: in r²SCAN+rVV10 and on the same k-points, another state, with opposed spins and no net moment, has a gap that is 0.18 eV wider."]}, "run_times": {"this_property": ["HSE06 single point with band energies (12 atoms, 24 k-points, bands at 8 k-points, spin-polarised): 79 s on 16 vCPUs (Intel Xeon)."]}}